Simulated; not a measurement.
{"property": "formation energy and charge levels of a defect in a 2D semiconductor or insulator", "host": "monolayer MoS₂ (2H) under 2% biaxial tension", "formula": "MoS2", "defect": "the atoms of CH on a site of S", "symbol": "CH_S", "series": ["Groups on a site of S, in monolayer MoS₂ under 2% biaxial tension, with what is put in changing", "CH_S in monolayer MoS₂, with the biaxial strain changing"], "method": "Plane-wave PAW DFT in our DFT code, on a free-standing monolayer that repeats only in its plane, with no symmetry and no vibrations. r²SCAN+rVV10 made 71 rough relaxations in a cell of 48 sites at one k-point, from different sites, remade bonds, random moves and net spins, and from the lowest neutral shapes among 120 relaxations in a learned potential. The search had no starts from the learned potential PET-MAD. In 3,051 other cases its starts gave a neutral form over 0.1 eV (4% of a typical gap) below the other first starts' in 1.0%, and such a form of another defect in 2.4%. That test covered only neutral states. r²SCAN+rVV10 relaxed the lowest few at each charge in the main cell of 108 sites at Γ, and HSE06, which has no dispersion here, relaxed the lowest few of those, and each charge's shape at the next. r²SCAN+rVV10 also tried HSE06's lowest. rev-vdW-DF2 relaxed only r²SCAN+rVV10's lowest, or failing that HSE06's. Each of these three functionals has its own lattice, which is strained and held. Forces were brought under 0.025 eV/Å. The charges from −2 to +2 were tried. The screened hybrid is a single point on HSE06's structure. It is r²SCAN with a share of exact exchange that follows the sheet's calculated screening, from 6% at short range to 100% at long range. Spin–orbit coupling is only in the values that name it, which are single points with any moment along the normal. Each listed charge's lowest state in the main cell was tested by our DFT code's search for lower electronic states. A charged cell is corrected to a lone defect by our own form of the dielectric-slab correction (after Komsa and others, Phys. Rev. X 4, 031044), with r²SCAN+rVV10's static polarisabilities and the far atoms' potentials.", "lab_check_and_known_error": "This kind missed its lab check for levels, sites and ionisation energies, and passed it for the type of doping. The levels were measured by tunnelling in Mo and W dichalcogenides on substrates, while these sheets are free, and are themselves uncertain by 0.1 to 0.35 eV. With spin–orbit shifts added, HSE06's one-electron levels missed 21 measured depths by 0.30 eV on average (14% of the gap, against a mark of 10%), mostly by being shallower, and ordered 87% of clearly different pairs rightly. Its charge transition levels missed 12 by 0.29 eV (15%), the screened hybrid's by 0.27 (14%), and both ordered only 55% rightly. HSE06 had the measured type of doping in 24 of 26 cases, and the site, shape or spin in 10 of 14, some of them measured on thicker crystals, and two hosts' ionisation energies missed by 3% on average. Before doubtful measurements were set aside those were 25 of 29, 10 of 15 and, for three hosts, 6%. No formation energy was checked against a measurement. In r²SCAN+rVV10, and mostly in Mo and W dichalcogenides, a cell about twice as large moved formation energies and levels by 0.02 eV on average (under 1% of the mean energy or gap), though a shallow carrier's can move by 0.2. In that functional VASP repeated 49 formation energies to 0.02 eV on average (0.7% of their mean size), and 99 levels to under 0.01 eV (0.3% of the gap). In 59 cases from across this kind, a search with three times the starts found an HSE06 state that was over 0.1 eV lower (4% of a typical gap) at 10 of 195 charges, by up to 0.85 eV, though at none in a Mo or W dichalcogenide.", "definitions": "A defect counts as named while its guests stay near their sites and no other atom leaves its own by most of a bond. Other defects of the same atoms, such as swaps, weren't searched in full. Charge transition levels are thermodynamic, between the lowest shapes and spins found at each charge, and include the weakly screened energy of charging a sheet in vacuum. Of the band gaps, only the screened hybrid's and G₀W₀'s have that energy too, so a level just beyond another method's edge (a negative depth) can be inside a free sheet's gap. The screened hybrid's depths can be a few tenths of an eV too large, as its gap is mostly wider than G₀W₀'s and lacks spin–orbit coupling. A substrate or a dielectric would narrow the gap, and make donors and acceptors shallower. A carrier spreads over the cell if its mean weight on the outer half of the atoms is over 60% of that on all. A charge that is only such a carrier isn't counted, and a method that doesn't hold a charge has no value for its levels. A defect that is positive at mid-gap acts as a donor, and one that is negative as an acceptor, while a neutral one may still be a deep trap. There two charges are given where a level lies within 0.1 eV, and a neutral defect's spread carrier counts as given up. The screening length is 2π times the in-plane polarisability. One-electron levels are Kohn–Sham eigenvalues above that method's valence band, aligned by the far atoms with no charge correction. They're among the ten bands on either side of the last filled one, less those that spread over the cell. Without spin or spin–orbit coupling each holds two electrons. HSE06's solid reservoirs have r²SCAN+rVV10's cells, which are scaled to its own minimum unless they hold layers, chains or molecules. In a limit that is rich in one of the host's elements, the monolayer sets the other's, and no further compound is considered. A method in which the monolayer is unstable against its elements has no such limits. Heights count from the bent sheet, and nearest atoms are in Å from the defect's middle, with z along the normal. Moments are Hirshfeld's. A small v is a vacancy.", "notes": ["At the charge +2, r²SCAN+rVV10 didn't hold a further hole at the defect.", "In r²SCAN+rVV10 the level to the charge +1 lies well inside the valence band, and isn't listed.", "At the charge -2, r²SCAN+rVV10 didn't hold a further electron at the defect."], "host_values": {"lattice_constants_Å": {"HSE06": [3.213], "r²SCAN+rVV10": [3.236], "rev-vdW-DF2": [3.233]}, "bonds_in_HSE06_Å": {"Mo–S": [2.4]}, "band_gap_eV": {"HSE06": 1.75, "screened hybrid": 2.24, "r²SCAN+rVV10": 1.29, "rev-vdW-DF2": 1.31, "r²SCAN+rVV10 with spin–orbit coupling": 1.29}, "valence_band_from_the_vacuum_eV": {"HSE06": -6.28, "screened hybrid": -6.51, "r²SCAN+rVV10": -6.02, "rev-vdW-DF2": -6.06, "r²SCAN+rVV10 with spin–orbit coupling": -6.01}, "static_screening_length_in_r²SCAN+rVV10_Å": 43.9, "formation_energy_eV_per_formula_unit": {"HSE06": -2.88, "r²SCAN+rVV10": -2.74, "rev-vdW-DF2": -2.64}}, "formation_energy_when_neutral_eV": {"caution": "Some of these results are doubtful; see the notes after them.", "from graphite, H₂ gas and α-S": {"HSE06": 2.94, "r²SCAN+rVV10": 2.73, "rev-vdW-DF2": 2.71}, "on the two limits": "They are lower bounds, since a guest's own compounds with the host's elements may form first, which can raise them by several eV.", "Mo-rich, with C from graphite and H from H₂ gas": {"HSE06": 1.5, "r²SCAN+rVV10": 1.36, "rev-vdW-DF2": 1.39}, "S-rich, with C from graphite and H from H₂ gas": {"HSE06": 2.94, "r²SCAN+rVV10": 2.73, "rev-vdW-DF2": 2.71}, "notes_on_the_results": {"caution": ["In r²SCAN+rVV10 and rev-vdW-DF2 a carrier spreads over the cell, unlike in HSE06."]}}, "charge_with_the_Fermi_level_at_mid_gap": {"HSE06": "-1", "screened hybrid": "-1", "r²SCAN+rVV10": "-1", "rev-vdW-DF2": "-1"}, "charges_stable_within_the_gap": {"HSE06": [0, -1], "screened hybrid": [0, -1]}, "charge_transition_levels": [{"transition": "(0/-1)", "caution": "Some of these results are doubtful; see the notes after them.", "from_the_vacuum_eV": {"HSE06": -5.78, "screened hybrid": -5.73, "r²SCAN+rVV10": -5.58, "rev-vdW-DF2": -5.63, "r²SCAN+rVV10 with spin–orbit coupling": -5.58}, "above_the_valence_band_eV": {"HSE06": 0.5, "screened hybrid": 0.77, "r²SCAN+rVV10": 0.43, "rev-vdW-DF2": 0.43, "r²SCAN+rVV10 with spin–orbit coupling": 0.43}, "below_the_conduction_band_eV": {"HSE06": 1.26, "screened hybrid": 1.46, "r²SCAN+rVV10": 0.86, "rev-vdW-DF2": 0.88, "r²SCAN+rVV10 with spin–orbit coupling": 0.86}, "notes_on_the_results": {"caution": ["In r²SCAN+rVV10, rev-vdW-DF2 and r²SCAN+rVV10 with spin–orbit coupling a carrier spreads over the cell, unlike in HSE06."]}}], "agreement_of_the_methods": "HSE06, r²SCAN+rVV10 and rev-vdW-DF2 agree on the sign of the formation energy from the elements, and span 0.23 eV, or 8% of the largest. HSE06, screened hybrid, r²SCAN+rVV10 and rev-vdW-DF2 agree on its charge at mid-gap. From the vacuum, the 4 functionals' (0/-1) levels span 0.20 eV, or 11% of HSE06's gap.", "states": [{"charge": 0, "method": "HSE06", "net_spin_μB": 1, "structure": "One C lies 0.46 Å inwards from a site of S, with 1 H at 1.09 Å and 3 Mo at 2.11 Å. One H lies 0.63 Å outwards from a site of S, with 1 C at 1.09 Å.", "largest_moments_μB": ["Mo 0.10", "Mo 0.09", "Mo 0.08"], "Bader_charges_e": ["C -0.89", "H +0.07"], "one_electron_levels_in_the_gap_eV": {"HSE06": ["0.25: down, empty, 61% on Mo, 38% on S"], "r²SCAN+rVV10 with spin–orbit coupling": []}, "nearest_atoms": ["C 0.00 0.00 1.01", "H 0.00 0.00 2.10", "Mo 0.01 -1.80 -0.10", "Mo 1.56 0.90 -0.10", "Mo -1.56 0.90 -0.10", "S 0.01 0.00 -1.69", "S 1.58 -2.73 1.47", "S 3.15 0.00 1.47", "S 1.58 2.73 1.47", "S -1.57 -2.73 1.47", "S -1.57 2.73 1.47", "S -3.15 0.00 1.47"]}, {"charge": -1, "method": "HSE06", "net_spin_μB": 0, "structure": "One C lies 0.45 Å inwards from a site of S, with 1 H at 1.09 Å and 3 Mo at 2.12 Å. One H lies 0.64 Å outwards from a site of S, with 1 C at 1.09 Å.", "Bader_charges_e": ["C -0.87", "H +0.05"], "one_electron_levels_in_the_gap_eV": {"HSE06": [], "r²SCAN+rVV10 with spin–orbit coupling": []}, "charge_correction_eV": 0.73, "nearest_atoms": ["C 0.00 0.00 1.02", "H 0.00 0.00 2.11", "Mo 0.00 -1.80 -0.10", "Mo 1.56 0.90 -0.09", "Mo -1.56 0.90 -0.10", "S 0.00 0.00 -1.69", "S 1.57 -2.72 1.48", "S 3.15 0.00 1.48", "S 1.57 2.72 1.48", "S -1.57 -2.72 1.48", "S -1.57 2.72 1.48", "S -3.14 0.00 1.48"]}], "lowest_neutral_shapes_of_the_search": [{"method": "r²SCAN+rVV10, roughly, in the small cell", "above_the_lowest_eV": 0.0, "net_spin_μB": 1, "structure": "One C lies 0.47 Å inwards from a site of S, with 1 H at 1.09 Å and 3 Mo at 2.12 Å. One H lies 0.63 Å outwards from a site of S, with 1 C at 1.09 Å."}, {"method": "r²SCAN+rVV10, roughly, in the small cell", "above_the_lowest_eV": 1.93, "net_spin_μB": 1, "structure": "One C lies 0.57 Å inwards from a site of S, with 3 Mo at 2.04 (×2) and 2.06 Å. One H lies 1.26 Å beyond the sheet's outer plane of atoms, in line with a site of S along the normal, with 1 S at 1.36 Å."}, {"method": "r²SCAN+rVV10, roughly, in the small cell", "above_the_lowest_eV": 2.01, "net_spin_μB": 1, "structure": "One C lies 0.57 Å inwards and 0.05 Å sideways from a site of S, with 3 Mo at 2.04 and 2.07 (×2) Å. One H lies 0.09 Å from the sheet's middle plane, in a hollow, with 3 Mo at 1.86 Å."}], "run_times": ["r²SCAN+rVV10 single point in our DFT code (48 atoms): 21 s on 4 vCPUs (Intel Xeon).", "r²SCAN+rVV10 rough relaxations of the search, up to eight in turn, in our DFT code, 14 runs (49 atoms): 44 to 1,380 s each on 4 vCPUs (AMD EPYC 9755).", "relaxations with a learned potential, and not DFT (49 atoms): 3 s on one shared H100.", "r²SCAN+rVV10 single point in our DFT code, 4 runs (108 to 109 atoms): 31 to 152 s each on 16 vCPUs (AMD EPYC, AMD EPYC 9755, Intel Xeon).", "r²SCAN+rVV10 relaxation in our DFT code, 9 runs (109 atoms): 97 to 331 s each on 16 vCPUs (AMD EPYC 9755, Intel Xeon 6975P-C).", "HSE06 single point in our DFT code (108 atoms): 224 s on 16 vCPUs (Intel Xeon).", "HSE06 relaxation in our DFT code, 2 runs (109 atoms): 15 to 18 s each on one H100.", "HSE06 search for a lower electronic state in our DFT code, 2 runs (109 atoms): 46 to 58 s each on one H100.", "r²SCAN+rVV10 search for a lower electronic state in our DFT code, 2 runs (109 atoms): 462 to 709 s each on 16 vCPUs (AMD EPYC 9755, Intel Xeon Platinum 8488C).", "screened hybrid single point in our DFT code (108 atoms): 23 s on one H100.", "screened hybrid single point with a search for a lower electronic state in our DFT code, 2 runs (109 atoms): 50 to 128 s each on one H100.", "rev-vdW-DF2 single point in our DFT code (108 atoms): 35 s on 16 vCPUs (AMD EPYC).", "rev-vdW-DF2 relaxation with a search for a lower electronic state in our DFT code, 2 runs (109 atoms): 78 to 391 s each on 16 vCPUs (AMD EPYC 9755, Intel Xeon 6975P-C).", "r²SCAN+rVV10 spin–orbit single point in our DFT code (108 atoms): 21 s on one H100.", "r²SCAN+rVV10 spin–orbit single point with a search for a lower electronic state in our DFT code, 2 runs (109 atoms): 19 to 42 s each on one H100."]}